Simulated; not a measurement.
{"formula": "Sr4ZnRe2O12", "space_group": "R-3m", "property": "effective masses", "method": {"name": "r²SCAN without spin–orbit coupling or phonons, as the bare bands' conductivity masses, averaged over each edge's carriers at 300 K", "program": "The DFT code and BoltzTraP2 26.3.1", "known_error": "In our tests against HSE06 with spin–orbit coupling, r²SCAN's mean masses were 8% off for the electrons of 12 semiconductors and 13% off for the holes of nine, which were mostly too light."}, "notes": ["A carrier's mass is the harmonic mean over directions.", "The distance to the next band is the least at one k-point, among the states within 0.1 eV of the edge.", "Spin–orbit coupling on its heavy atoms can change the masses markedly.", "Coordinates of k are in the reciprocal axes of the conventional cell.", "The remaining notes are on the crystal's structure and ground state.", "The gap of an oxide of Zn, Cd, In or tetravalent Sn in r²SCAN is often half the real one."], "caution": "Some of these results are doubtful; see the notes after them.", "values": {"electron_mass_mₑ": 2.0, "electron_masses_by_direction_mₑ": {"in the ab plane": 1.6, "along c": 3.9}, "electron_density_of_states_mass_mₑ": 6.5, "effective_density_of_conduction_states_at_300_K_per_cm3": 4.2e+20, "conduction_bottom_at": "near k = (0.45, 0, 1.13)", "distance_to_the_next_conduction_band_eV": 0.02, "hole_mass_mₑ": 2.9, "hole_masses_by_direction_mₑ": {"in the ab plane": 2.4, "along c": 4.9}, "hole_density_of_states_mass_mₑ": 11, "effective_density_of_valence_states_at_300_K_per_cm3": 9.2e+20, "valence_top_at": "near k = (0.21, 0, 1.08)", "distance_to_the_next_valence_band_eV": 0.0}, "structure": {"cell": {"a": 5.545, "c": 26.838}, "sites": [["Sr", "6c", 0, 0, 0.1318], ["Sr", "6c", 0, 0, 0.2922], ["Zn", "3a", 0, 0, 0], ["Re", "6c", 0, 0, 0.4213], ["O", "18h", 0.1582, 0.8418, 0.6227], ["O", "18h", 0.1622, 0.8378, 0.4566]], "relaxed_in": "r²SCAN", "starting_structure": "a calculated one from the Materials Cloud three-dimensional crystals database, as copied in the data set Massive Atomic Diversity"}, "ground_state": {"method": "r²SCAN", "program": "dft", "energy_above_hull_meV_per_atom": 7, "magnetic_order": "none"}, "notes_on_the_results": {"notes": ["HSE06 puts the valence top at Γ, so the holes' masses may differ from these."]}, "run_times": {"this_property": ["r²SCAN single point with band energies, 2 runs (19 atoms, 32 k-points): 8 s (bands at 2 k-points) and 16 s (bands at 35 k-points) on 4 vCPUs (AMD EPYC).", "r²SCAN single point with band energies, 4 runs (19 atoms, 32 k-points): from 17 s (bands at 257 k-points) to 33 s (bands at 320 k-points) on 16 vCPUs (AMD EPYC), summing to 99 s.", "BoltzTraP2, band interpolation and Boltzmann transport (19 atoms, 14 bands, 470 irreducible k-points): 7 s on 4 vCPUs (AMD EPYC).", "Together these used 28 vCPU-minutes."]}}